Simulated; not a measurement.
{"formula": "V6PtAu", "space_group": "Pm-3", "property": "altermagnetism and spin splitting", "method": {"name": "r²SCAN", "program": "dft", "known_error": "Its classing of a given order agreed with a second analysis for all 137 antiferromagnets in our tests, so it is as sure as the calculated order and structure."}, "notes": ["The values leave out spin–orbit coupling.", "The remaining notes are on the crystal's structure and ground state.", "r²SCAN can give a metal moments that are too large, or that the real one lacks, and can choose the wrong order."], "values": {"is_altermagnet": false, "largest_spin_moment_within_a_sphere_μB": 0.88}, "structure": {"cell": {"a": 4.837}, "sites": [["V", "6f", 0.246, 0, 0.5], ["Pt", "1a", 0, 0, 0], ["Au", "1b", 0.5, 0.5, 0.5]], "relaxed_in": "r²SCAN", "starting_structure": "a calculated one from the Open Quantum Materials Database"}, "ground_state": {"method": "r²SCAN", "program": "dft", "energy_above_hull_meV_per_atom": 22, "magnetic_order": "antiferromagnetic"}, "notes_on_the_results": {"notes": ["In the calculated order, spins are opposed in all of the V–V pairs at 2.38 Å and in all at 2.46 Å. The real crystal's pattern can be another.", "It isn't an altermagnet, since an inversion takes one spin's atoms to the other's, which makes the two spins' bands the same at every k-point. None of the orders that were searched is one."]}}